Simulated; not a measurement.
{"formula": "Gd2Mo3O12", "space_group": "Pba2", "property": "orbital make-up of the electronic states", "method": {"name": "r²SCAN, with Löwdin's projections of the states", "program": "our DFT code", "known_error": "In our tests on 61 crystals, our DFT code and VASP agreed within 0.05 eV on a centre and 1 point on a share nine times in ten, but another choice of orbitals often changes a share by 10 to 60% of itself, and typically moves a centre by 0.1 eV, or by 0.3 for an early metal's d and 0.7 for a metal's p."}, "notes": ["Our DFT code projects the states on free atoms' orbitals, made orthogonal by Löwdin's method, and our own script averages over energy, so counts and shares are approximate.", "A shell's centre is the mean energy of the middle 80% of its filled states, over all its element's atoms, and its marks are the means around their 10% and 90% points. Its count includes its share of the bonds, so a formally empty shell has one too.", "What a shell has below the lowest energy that is counted, as in the 2s bands of N, O and F, is left out, so its count can be short.", "r²SCAN puts Gd's filled 4f states about 3 eV too high, and its empty ones too low.", "Energies are from the valence-band top, and states are counted down to −12 eV. A shell may have gaps between its marks, so its centre is a mean and needn't be a level. Weight in a distant band can pull a mark far out, and the centre too.", "The shares of the highest filled and the lowest empty state are means over any states that are degenerate with them. Those within 0.3 eV can differ, since a flatter band nearby can outweigh that state.", "The rest of the states lies in shells that aren't named, such as most elements' outer s, or in no orbital, as between the atoms. Most metals' empty p shells aren't projected on, so their neighbours' counts and shares take in part of that weight.", "The d shell of Gd is wide enough to take in part of the neighbours' states, so its weight in the filled states can be too high.", "These states are calculated without spin–orbit coupling, which would split Gd 4f.", "The remaining notes are on the crystal's structure and ground state.", "A real form can lie above another if it is made at high pressure or temperature. DFT can also misrank two forms, as r²SCAN puts rutile above anatase, and hcp Co above bcc.", "In a wide-gap oxide of Ti, V, Nb, Ta, Mo or W, the gap in r²SCAN is typically 0 to 15% below the measured edge of absorption, by our tests.", "r²SCAN can choose the wrong magnetic order, or give one to a crystal that really has none."], "caution": "The crystal's structure or ground state is in some doubt; see the notes after the results.", "values": {"filled_shells": {"Gd 5d": {"electrons_per_atom": 1.1, "centre_eV": -2.7, "lower_mark_eV": -4.1, "upper_mark_eV": -1.0}, "Gd 4f": {"electrons_per_atom": 7.0, "centre_eV": -2.02, "lower_mark_eV": -2.4, "upper_mark_eV": -1.4}, "Mo 4d": {"electrons_per_atom": 3.4, "centre_eV": -3.55, "lower_mark_eV": -4.2, "upper_mark_eV": -2.5}, "O 2p": {"electrons_per_atom": 4.7, "centre_eV": -1.84, "lower_mark_eV": -3.9, "upper_mark_eV": -0.3}}, "shares_within_0.3_eV_of_the_valence_band_top_percent": {"O 2p": 96, "Gd 4f": 1, "Gd 5d": 1, "the rest": 2}, "shares_within_0.3_eV_of_the_conduction_band_bottom_percent": {"Mo 4d": 51, "O 2p": 26, "Gd 5d": 14, "Gd 4f": 5, "the rest": 4}, "shares_of_the_highest_filled_state_percent": {"O 2p": 97, "Gd 4f": 1, "Gd 5d": 1, "the rest": 1}, "shares_of_the_lowest_empty_state_percent": {"Mo 4d": 52, "O 2p": 22, "Gd 5d": 19, "Gd 4f": 3, "the rest": 4}}, "structure": {"cell": {"a": 10.443, "b": 10.404, "c": 10.712}, "sites": [["Gd", "4c", 0.0049, 0.1889, 0], ["Gd", "4c", 0.1886, 0.4924, 0.4744], ["Mo", "4c", 0.0123, 0.2056, 0.3808], ["Mo", "4c", 0.2069, 0.5031, 0.0944], ["Mo", "4c", 0.2426, 0.7419, 0.7376], ["O", "4c", 0.0058, 0.6288, 0.4261], ["O", "4c", 0.0108, 0.1924, 0.2178], ["O", "4c", 0.117, 0.384, 0.0178], ["O", "4c", 0.125, 0.8165, 0.8308], ["O", "4c", 0.1282, 0.9934, 0.0464], ["O", "4c", 0.1121, 0.8859, 0.4461], ["O", "4c", 0.1442, 0.1696, 0.8371], ["O", "4c", 0.1544, 0.6587, 0.057], ["O", "4c", 0.1644, 0.1568, 0.4323], ["O", "4c", 0.1709, 0.623, 0.6439], ["O", "4c", 0.1822, 0.3548, 0.6393], ["O", "4c", 0.1959, 0.4775, 0.2559]], "relaxed_in": "r²SCAN", "starting_structure": "a measured one from the Crystallography Open Database"}, "ground_state": {"method": "r²SCAN", "program": "our DFT code", "energy_above_hull_meV_per_atom": 9, "magnetic_order": "antiferromagnetic", "kind_of_order_is_decided_in_this_method": false}, "notes_on_the_results": {"notes": ["The remaining notes are on the crystal's structure and ground state.", "The crystal lies 9 meV per atom above another structure of this formula, a measured one (COD 4002087) in space group C2/c.", "The magnetic order is undecided, since the lowest states are too close to rank with confidence."]}, "run_times": {"this_property": ["Our DFT code, r²SCAN single point with density of states (68 atoms, 3×3×3 k-mesh, 6×6×6 k-mesh for the density of states, spin-polarised): 44 min on 16 vCPUs (AMD EPYC)."]}}